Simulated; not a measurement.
{"property": "migration barrier, by several methods", "host": "GeO2", "host_structure": "rutile", "defect": "interstitial N", "charge": 1, "unpaired_electrons": 0, "definition": "The highest point of the lowest path that was found on which the guest can travel without end in at least one direction, counted from the defect's lowest form (a form is a relaxed local minimum), at a fixed charge and spin. As for diffusion in equilibrium, the path needn't pass through that form, though a guest that starts there has to get out of it first. The guest may take a host atom's site while that atom stays beside it (within 3.3 Å for the lowest form, unless the path has a lower one, and about 4.7 Å on the way, or 0.3 Å more in the larger cell). It leaves out the energy to form the defect, and any trapping at others. That path is r²SCAN's, for travel in all three dimensions. A rough first look in r²SCAN tried the charges +3, +1, −1 and −3, and set aside −3, for which it had no lowest form that held its carriers. This one was taken as the lowest of the rest over part of the gap. It needn't be the stable one at a given Fermi level.", "in_every_method": "The structures are r²SCAN's, in fixed supercells on the host's r²SCAN lattice, and the other methods' values are at those. A method shares the doubts of those that it builds on. There is no zero-point, thermal or spin–orbit term, and the two functionals have no added dispersion term. The values are for supercells with no spin polarisation, and a state with opposite moments on two parts of the defect can be lower. A charged cell has a uniform background, and no correction, which would nearly cancel in a barrier.", "check_against_measurements": "The only measured barriers of interstitials in oxides were of H, Li and He in TiO₂, SnO₂ and In₂O₃. The methods agreed far better with each other than with those. The search can miss a lower form or path, which no later method would mend, and a measured barrier can include trapping or be along a harder direction.", "methods": [{"method": "r²SCAN", "program": "dft", "how": "Plane-wave PAW DFT, on the host's r²SCAN lattice, with the supercell fixed and all atoms free. Forms were relaxed from many starts and joined by climbing-image elastic bands, in r²SCAN at 420 eV, in 96 sites with one mean-value k-point. The search then went on from its low forms and hops in 288 sites with one mean-value k-point. In all it took 105 relaxations and 85 bands in r²SCAN. r²SCAN's barrier is from single points on the deciding structures, at 520 eV with 2×2×2 k-points. Those runs were made earlier, and aren't among the times below.", "known_error": "It missed 5 measured barriers in oxides by 0.42 eV on average (at worst 1.16 too low).", "barrier_eV": 0.93}, {"method": "HSE06", "program": "dft", "how": "r²SCAN's value, plus the change from r²SCAN to HSE06 in self-consistent single points, in 96 sites at 520 eV with one mean-value k-point.", "known_error": "It missed 5 measured barriers in oxides by 0.44 eV on average (at worst 1.17 too low).", "barrier_eV": 0.95}, {"method": "RPA+ on r²SCAN's orbitals", "program": "dft", "how": "r²SCAN's value, plus the change from r²SCAN to exact exchange with random-phase correlation and a local short-range correction, evaluated once on r²SCAN's orbitals. That is for the whole cell of 96 sites at 500 eV, without the cores' correlation, at the one k-point (½, ½, 0).", "known_error": "It missed 5 measured barriers in oxides by 0.47 eV on average (at worst 1.16 too low). Another k-point moved its change by up to 0.24 eV in a test with a small gap, and by 0.03 or less in four others.", "barrier_eV": 0.82, "each_run_with_its_scf": ["29.8 minutes on 32 vCPUs, with 27 GiB", "27.3 minutes on 32 vCPUs, with 27 GiB"]}, {"method": "RPA+ on HSE06's orbitals", "program": "dft", "how": "HSE06's value, plus the change from HSE06 to exact exchange with random-phase correlation and a local short-range correction, evaluated once on HSE06's orbitals. That is for the whole cell of 96 sites at 500 eV, without the cores' correlation, at the one k-point (½, ½, 0).", "known_error": "It missed 5 measured barriers in oxides by 0.47 eV on average (at worst 1.16 too low). Other k-points moved its change by up to 0.05 eV in five hops in Si and Ge.", "barrier_eV": 0.89, "each_run_with_its_scf": ["37.5 minutes on 32 vCPUs, with 39 GiB", "36.7 minutes on 32 vCPUs, with 39 GiB"]}, {"method": "CCSD(T) embedded in RPA+", "program": "dft", "how": "The value in RPA+ on HSE06's orbitals, plus the change when coupled cluster with singles, doubles and perturbative triples replaces it for 42 electrons on and around 1 N, 1 O and 3 Ge, in the same cell and at the same k-point. It keeps about 8 to 11 virtual natural orbitals for each occupied one, with an MP2 correction for more. The rest of the crystal stays in RPA+.", "known_error": "It missed 5 measured barriers in oxides by 0.46 eV on average (at worst 1.13 too low). A larger region or more virtual orbitals moved it by up to 0.03 eV in five simple closed-shell hops.", "barrier_eV": 0.92, "each_run_with_its_scf_and_rpa": ["64.9 minutes on 32 vCPUs, with 39 GiB", "97.4 minutes on 32 vCPUs, with 39 GiB"]}], "warnings_in_those_runs": {"correlation_precision": "With these settings, the correlated method runs partly below double precision."}, "structures": {"about": "r²SCAN's places in the smaller cell, in Å, of the atoms near the change, at the minimum and then at the saddle, where like atoms are paired by nearness. The saddle needn't lie beside the minimum, so the arrows needn't show a single hop, and an atom's periodic image may be nearer to the guest than the place that is shown. A star marks CCSD(T)'s region.", "unit_cell_ang": [[4.41, 0.0, 0.0], [0.0, 4.41, 0.0], [0.0, 0.0, 2.87]], "supercell_ang": [[0.0, 8.821, 5.74], [8.821, 0.0, -5.74], [0.0, 8.821, -5.74]], "atoms": ["N* 0.00 0.00 0.00 → 0.22 0.47 -0.37", "O* 0.17 -0.18 -1.17 → -0.15 -0.60 -0.89", "Ge* 1.30 -1.30 -2.01 → 1.20 -1.26 -1.98", "Ge* -1.37 1.37 -0.34 → -1.38 1.39 -0.34", "Ge* 1.12 -1.12 1.14 → 1.20 -1.16 1.15", "O 0.25 -0.25 -3.37 → 0.20 -0.25 -3.28", "O -0.24 -2.43 -1.87 → -0.21 -2.56 -1.91", "O -0.37 2.07 -1.81 → -0.33 2.07 -1.85", "O -0.38 2.11 1.08 → -0.43 2.19 1.12", "O -2.07 0.37 -1.81 → -2.10 0.42 -1.83", "O 2.43 0.24 -1.87 → 2.37 0.25 -1.84", "O -2.11 0.38 1.08 → -2.05 0.34 1.05", "O 1.90 -1.90 -0.39 → 1.92 -1.89 -0.39", "O 0.19 -0.19 2.51 → 0.22 -0.19 2.43", "O -0.28 -2.39 1.02 → -0.26 -2.35 1.00", "O 2.39 0.28 1.02 → 2.42 0.25 1.04", "O 1.86 2.45 -0.41 → 1.89 2.49 -0.39", "O -2.45 -1.86 -0.41 → -2.47 -1.88 -0.42", "Ge -1.13 1.13 -3.26 → -1.16 1.15 -3.27", "Ge -1.15 -3.27 -0.41 → -1.15 -3.28 -0.44", "Ge -1.17 1.18 2.51 → -1.17 1.19 2.49", "Ge 3.27 1.15 -0.41 → 3.24 1.14 -0.41"]}, "run_times": ["r²SCAN single point, in the DFT code, 2 runs (97 atoms): 11 to 12 s each on 16 vCPUs (AMD EPYC).", "HSE06 single point, in the DFT code, 2 runs (97 atoms): 47 to 56 s each on 16 vCPUs (AMD EPYC).", "RPA+ single point on r²SCAN's orbitals, in the DFT code, 2 runs (97 atoms): 1,639 to 1,789 s each on 32 vCPUs (AMD EPYC).", "RPA+ single point on HSE06's orbitals, in the DFT code, 2 runs (97 atoms): 2,204 to 2,255 s each on 32 vCPUs (AMD EPYC).", "CCSD(T) within RPA+ single point on HSE06's orbitals, in the DFT code, 2 runs (97 atoms): 3,893 to 5,847 s each on 32 vCPUs (AMD EPYC, Intel Xeon)."]}